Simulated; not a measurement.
{"series": "Loss of OH from Hf(OH)ₙF₄₋ₙ as a radical, in the gas", "what_changes": "the number of OH ligands, n", "about": "These values are gathered from the members' own records, and the series may have further members that aren't given here. A pair of members is compared in the methods that have both. The methods disagree on it if two put it in opposite orders, each by more than any stated margin, and it's otherwise too close to tell if one is within that margin. Signs are counted likewise. A percentage is null where the mean size is within the margin. Agreement between methods doesn't show that they're right.", "quantities": [{"quantity": "the reaction's enthalpy at 298 K, in kJ/mol", "methods_and_checks": ["Single points, in Gaussian bases, on PBE0-D3(BJ) structures, with shared vibrational and spin–orbit terms. CCSD(T) is in a triple-zeta basis, with MP2's correction to quadruple zeta. A member may never have been made. The check that follows covers only the members that are marked as within it. On 30 measured transition metals' bond enthalpies (nearly all to F, Cl or methyl, and none of them to Zr or Hf), ωB97M-V is off by a mean of 18 kJ/mol (4.8%), and passes the marks that were set beforehand."], "members": [{"member": "HfF3(OH)", "ωB97M-V": 555.3, "PBE0-D3(BJ)": 537.9, "r²SCAN-D4": 541.6, "ωB97M(2)": 554.2, "CCSD(T)": 563.0}, {"member": "HfF2(OH)2", "ωB97M-V": 550.8, "PBE0-D3(BJ)": 532.8, "r²SCAN-D4": 536.4, "ωB97M(2)": 549.2, "CCSD(T)": 557.3}, {"member": "HfF(OH)3", "ωB97M-V": 544.7, "PBE0-D3(BJ)": 527.3, "r²SCAN-D4": 530.9, "ωB97M(2)": 542.7, "CCSD(T)": 549.3}, {"member": "Hf(OH)4", "ωB97M-V": 539.6, "PBE0-D3(BJ)": 521.2, "r²SCAN-D4": 524.1, "ωB97M(2)": 537.1, "CCSD(T)": 543.1}], "agreement": {"margin": 4.0, "all methods": {"on_each_member's_sign": {"agree": 4, "disagree": 0}, "on_each_pair's_order": {"agree": 6, "disagree": 0}}, "PBE0-D3(BJ) against ωB97M-V": {"on_each_member's_sign": {"agree": 4, "disagree": 0}, "on_each_pair's_order": {"agree": 6, "disagree": 0}, "mean_difference": -17.8, "mean_absolute_difference_as_percent_of_the_mean_size": 3.3, "mean_absolute_difference_in_changes_between_members_as_percent_of_their_mean_size": 6.8}, "r²SCAN-D4 against ωB97M-V": {"on_each_member's_sign": {"agree": 4, "disagree": 0}, "on_each_pair's_order": {"agree": 6, "disagree": 0}, "mean_difference": -14.3, "mean_absolute_difference_as_percent_of_the_mean_size": 2.6, "mean_absolute_difference_in_changes_between_members_as_percent_of_their_mean_size": 11.3}, "ωB97M(2) against ωB97M-V": {"on_each_member's_sign": {"agree": 4, "disagree": 0}, "on_each_pair's_order": {"agree": 6, "disagree": 0}, "mean_difference": -1.8, "mean_absolute_difference_as_percent_of_the_mean_size": 0.3, "mean_absolute_difference_in_changes_between_members_as_percent_of_their_mean_size": 8.6}, "CCSD(T) against ωB97M-V": {"on_each_member's_sign": {"agree": 4, "disagree": 0}, "on_each_pair's_order": {"agree": 6, "disagree": 0}, "mean_difference": 5.57, "mean_absolute_difference_as_percent_of_the_mean_size": 1.0, "mean_absolute_difference_in_changes_between_members_as_percent_of_their_mean_size": 27.3}}}, {"quantity": "the length of the bond that breaks, in Å", "methods_and_checks": ["Relaxed in PBE0-D3(BJ), in the DFT code. On 33 measured gas-phase bond lengths, PBE0-D3(BJ) is off by a mean of 0.009 Å (0.5%), and passes the marks that were set beforehand."], "members": [{"member": "HfF3(OH)", "PBE0-D3(BJ)": 1.889}, {"member": "HfF2(OH)2", "PBE0-D3(BJ)": 1.9}, {"member": "HfF(OH)3", "PBE0-D3(BJ)": 1.916}, {"member": "Hf(OH)4", "PBE0-D3(BJ)": 1.926}]}]}